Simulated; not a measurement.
{"material": "amorphous SiO₂/largely crystalline HfO₂ with an oxide layer of 50% Mg and 50% Po, at 10.9×10¹⁴ cations/cm²", "family": "thinner and thicker dipole layers between amorphous silica and largely crystalline hafnia", "design": {"dopant": "Mg", "codopant": "Po", "share": 50, "cations": 12}, "added_cations_1e14_per_cm2": {"Mg": 5.44, "Po": 5.44}, "method": "Learned potentials made this structure. NEP89 quenched the two films, and PET-MAD relaxed them, and then, with every mass set to 25 u, melted the middle of the stack at 5000 K, held it at 3200 K for 4.5 ps, cooled it to 1400 K in 9 ps and then to 100 K, and relaxed it. r²SCAN at 500 eV (PAW, Γ point, dipole correction) then relaxed it for up to 12 steps, towards 0.12 eV/Å. Atoms tagged 0 stayed where the potentials put them, and those tagged 2 moved as one body. The undoped stacks' and crystalline oxides' values were calculated beforehand in the DFT code, with the same PAW files. A threshold shift is the vacuum step of a blank, which is the same stack with a layer of HfO₂, less this stack's. The blank's layer has as many cations as this one. What HSE06 adds to the blank is taken from a blank with eight. No cell was tested for whether bonds still join the silica to the hafnia.", "check_against_measurements": "At this dose the method failed its check. With La, Al and Y, mean shifts from the blank were 0.37 V off, where predicting no shift gives 0.29, though the three came out in the measured order. From the stack with no layer, which wasn't the check's zero, they were 0.20 V off. The measured values were interpolated or scaled from other doses, and the other elements and quantities are unchecked at this one. Measured with Mg alone, in other stacks: −0.2 V (Ritzenthaler et al., ICICDT 2015) and −0.5 V (Sato et al., VLSI Symposium 2008), both at unknown doses. No measured shift was compared for Po.", "limits": "There is no silicon channel, gate metal or fixed charge, and the layer was put at the interface by hand. The potentials have no explicit long-range electrostatics. PET-MAD's energies favour large dipoles more than r²SCAN's do, so it probably exaggerates differences between layers. The slab's free faces can set its gap. The melt's height is fixed by an assumed volume for each oxide, which the added thickness mostly repeats.", "note": "This is one small glass. Its step scatters from glass to glass by 0.6 to 1.2 V, depending on the layer, so only the mean of many is a prediction. A state's shares are as the DFT code divides it among the atoms, and another division would give other shares.", "zero_of_the_shifts": "The blank only adds HfO₂ to HfO₂, which should shift nothing, yet its vacuum step lies 0.41 ± 0.05 V from that of the stack with no layer, for an unknown cause. So the zero of these shifts is unsure by about that much, and those from the blank were mostly more negative than the measured ones.", "threshold_shift_of_all_cells_V": {"mean": -0.661, "standard_error": 0.072, "cells": 127, "mean_from_the_stack_with_no_layer": -0.252}, "r2SCAN": {"vacuum_step_hafnia_less_silica_eV": -0.342, "slab_gap_eV": 2.881, "highest_filled_state_shares": {"Si": 0.0, "O": 0.93, "Hf": 0.06, "Mg": 0.01, "Po": 0.0}, "lowest_empty_state_shares": {"Si": 0.02, "O": 0.49, "Hf": 0.01, "Mg": 0.01, "Po": 0.48}, "threshold_shift_V": -0.973, "largest_force_left_eV_per_angstrom": 0.099, "dopants": {"Mg": {"effective_coordination_number": 4.61, "oxygen_bond_angstrom": 2.051, "share_of_its_oxygens_on_Si": 0.2, "share_of_its_oxygens_on_Hf": 0.68}, "Po": {"effective_coordination_number": 3.7, "oxygen_bond_angstrom": 2.082, "share_of_its_oxygens_on_Si": 0.5, "share_of_its_oxygens_on_Hf": 0.17}}, "Si_O_Si_bridges": 40, "oxygens_on_one_Si": 16, "O_O_bonds": 0}, "structure_from_the_learned_potentials": {"cell_angstrom": [10.5, 10.5, 30.0], "elements": "Si Si Si Si O Si O O O O O O O O Si O Si O O O O Si Si O Si O Si Si O Si O Si O O Si O O Si Si O Si O O O Si O Si O O O O O O O O Si O O O Si O O O O O O Si O O O Si O O O O Hf Hf Hf O O Hf O Hf O Hf O O Hf O O Hf Hf O O Hf Hf O O Hf Hf O O O O Hf O O Hf O Hf O O Hf O O O O O O O Hf O O O O Hf Hf O O O O O Hf Hf O O O O O O O O Hf Hf Mg Po Po Mg O O Mg O O Po O Mg Po Mg Mg O O O Po O O O O O O Po O O O O", "tags": "101101010100101010011001100100000010100100011100110111110010110101011110122222222111122111122121111111221112212121212212111211212211122212122222111111111111111111111111111111", "positions_angstrom": [[8.171, 9.602, 11.335], [0.029, 0.477, 6.269], [3.438, 4.11, 17.013], [2.222, 2.163, 10.035], [0.359, 4.674, 5.629], [10.087, 3.547, 10.771], [9.82, 3.483, 7.652], [8.422, 9.976, 9.762], [0.684, 6.24, 7.839], [4.282, 8.207, 17.49], [0.181, 1.954, 5.617], [3.672, 9.9, 7.921], [0.551, 9.763, 9.717], [10.15, 7.222, 5.64], [4.592, 3.818, 9.561], [7.643, 7.976, 5.718], [10.329, 6.108, 9.225], [6.54, 6.491, 7.516], [8.519, 3.264, 5.349], [5.312, 10.47, 9.931], [3.485, 6.668, 11.908], [5.299, 6.483, 8.528], [2.772, 0.63, 7.319], [2.64, 3.769, 18.394], [8.178, 7.071, 12.791], [7.267, 3.893, 7.571], [9.726, 9.904, 8.79], [10.156, 4.952, 13.291], [4.418, 3.445, 8.02], [9.18, 8.419, 6.145], [9.658, 9.838, 5.469], [4.358, 3.107, 6.45], [4.987, 6.878, 5.438], [2.139, 1.494, 8.547], [6.961, 8.492, 15.233], [1.559, 10.446, 6.477], [1.52, 8.473, 12.068], [0.732, 6.16, 6.209], [6.57, 6.749, 5.928], [5.296, 8.003, 9.069], [3.713, 6.039, 6.1], [9.44, 8.628, 7.764], [3.912, 6.239, 7.704], [5.512, 2.826, 10.446], [4.368, 9.311, 9.28], [9.697, 6.458, 12.765], [8.556, 4.02, 8.526], [9.779, 0.637, 7.713], [8.073, 7.945, 14.171], [9.523, 4.674, 14.743], [2.232, 6.563, 5.708], [0.732, 2.397, 10.639], [5.259, 5.307, 9.668], [9.714, 9.465, 11.934], [8.734, 3.216, 9.917], [0.354, 8.744, 11.003], [7.074, 5.351, 5.278], [8.817, 5.601, 8.849], [9.569, 3.775, 12.273], [9.993, 3.36, 6.04], [0.394, 4.886, 10.201], [3.035, 1.256, 11.097], [3.708, 4.437, 5.752], [7.888, 2.167, 16.298], [3.584, 1.677, 6.361], [1.24, 4.751, 13.193], [7.146, 3.866, 5.946], [3.0, 3.683, 10.079], [3.245, 8.838, 10.32], [10.402, 7.393, 10.194], [3.122, 8.203, 11.815], [5.812, 2.971, 5.716], [2.967, 0.454, 18.877], [0.725, 6.631, 24.669], [7.728, 6.631, 24.662], [4.228, 0.012, 23.192], [5.977, 2.677, 24.292], [7.727, 0.014, 23.193], [5.977, 4.147, 22.9], [9.48, 6.676, 22.707], [9.476, 2.676, 24.299], [7.696, 8.043, 11.568], [4.316, 9.454, 19.256], [1.813, 6.08, 18.863], [9.637, 6.96, 20.573], [5.979, 6.675, 22.706], [9.478, 4.148, 22.908], [2.214, 7.414, 17.352], [2.33, 8.481, 19.1], [4.163, 5.498, 20.979], [5.536, 6.703, 16.981], [7.728, 5.262, 23.189], [7.723, 3.824, 24.719], [7.707, 5.871, 20.921], [0.728, 5.264, 23.195], [7.76, 4.634, 19.229], [4.131, 2.63, 20.608], [1.016, 2.663, 20.347], [9.673, 5.261, 16.632], [2.587, 1.404, 20.515], [7.282, 5.742, 12.741], [2.772, 3.423, 15.694], [2.474, 1.428, 22.71], [2.476, 9.4, 22.908], [9.666, 1.536, 20.55], [0.739, 0.24, 21.018], [9.561, 0.638, 18.787], [0.725, 0.014, 23.195], [5.979, 1.424, 22.709], [5.738, 6.873, 20.624], [2.474, 6.679, 22.711], [0.481, 6.716, 16.434], [4.227, 5.263, 23.191], [6.248, 8.446, 19.602], [4.229, 6.629, 24.665], [6.472, 3.268, 19.793], [9.476, 9.399, 22.903], [4.228, 3.822, 24.718], [4.096, 8.045, 20.79], [5.978, 9.397, 22.902], [5.864, 1.514, 20.549], [9.19, 3.346, 19.8], [5.89, 0.361, 18.959], [0.727, 1.382, 24.67], [0.928, 9.236, 17.175], [0.76, 4.301, 19.238], [2.477, 2.676, 24.295], [4.059, 1.272, 13.94], [7.726, 9.073, 24.72], [0.724, 9.074, 24.72], [0.738, 8.018, 21.02], [4.279, 0.131, 21.109], [2.358, 6.984, 20.606], [2.476, 7.927, 24.296], [4.228, 9.071, 24.719], [0.728, 3.824, 24.722], [0.723, 5.406, 21.058], [7.728, 1.382, 24.669], [9.619, 5.733, 18.879], [4.226, 1.38, 24.664], [2.477, 4.149, 22.906], [9.477, 1.428, 22.713], [5.978, 7.925, 24.292], [9.476, 7.926, 24.292], [7.676, 9.781, 19.286], [2.431, 2.508, 13.92], [8.059, 1.238, 14.533], [0.476, 9.484, 19.311], [5.836, 5.822, 18.838], [6.437, 3.166, 14.148], [4.569, 4.112, 19.446], [0.005, 3.628, 17.376], [9.8, 0.57, 15.493], [5.108, 1.122, 11.613], [4.929, 3.61, 17.35], [2.524, 5.028, 11.79], [3.842, 9.677, 14.828], [9.655, 1.764, 17.195], [6.52, 3.6, 16.225], [9.149, 8.537, 19.585], [7.764, 4.829, 17.229], [7.265, 0.188, 12.098], [0.487, 9.157, 15.233], [3.649, 3.671, 12.795], [6.963, 10.139, 15.221], [7.23, 7.834, 16.687], [2.458, 8.128, 15.24], [7.783, 0.562, 20.994], [5.439, 7.998, 14.925], [5.591, 4.875, 13.506], [5.892, 5.393, 15.438], [1.877, 0.076, 14.667], [3.962, 9.252, 12.793], [3.536, 5.771, 16.819]]}, "structure_after_r2SCAN": {"cell_angstrom": [10.5, 10.5, 30.0], "elements": "Si Si Si Si O Si O O O O O O O O Si O Si O O O O Si Si O Si O Si Si O Si O Si O O Si O O Si Si O Si O O O Si O Si O O O O O O O O Si O O O Si O O O O O O Si O O O Si O O O O Hf Hf Hf O O Hf O Hf O Hf O O Hf O O Hf Hf O O Hf Hf O O Hf Hf O O O O Hf O O Hf O Hf O O Hf O O O O O O O Hf O O O O Hf Hf O O O O O Hf Hf O O O O O O O O Hf Hf Mg Po Po Mg O O Mg O O Po O Mg Po Mg Mg O O O Po O O O O O O Po O O O O", "tags": "101101010100101010011001100100000010100100011100110111110010110101011110122222222111122111122121111111221112212121212212111211212211122212122222111111111111111111111111111111", "positions_angstrom": [[8.111, 9.535, 11.27], [0.029, 0.477, 6.269], [3.333, 3.92, 16.859], [2.211, 2.149, 10.032], [0.359, 4.674, 5.629], [10.055, 3.491, 10.744], [9.82, 3.483, 7.652], [8.407, 9.998, 9.732], [0.684, 6.24, 7.839], [4.179, 8.036, 17.235], [0.181, 1.954, 5.617], [3.672, 9.9, 7.921], [0.53, 9.765, 9.737], [10.15, 7.222, 5.64], [4.567, 3.818, 9.565], [7.643, 7.976, 5.718], [10.333, 6.084, 9.222], [6.54, 6.491, 7.516], [8.519, 3.264, 5.349], [5.229, 10.446, 9.982], [3.392, 6.602, 11.861], [5.299, 6.483, 8.528], [2.772, 0.63, 7.319], [2.555, 3.586, 18.248], [8.067, 6.957, 12.605], [7.267, 3.893, 7.571], [9.726, 9.904, 8.79], [10.028, 4.872, 13.232], [4.418, 3.445, 8.02], [9.18, 8.419, 6.145], [9.658, 9.838, 5.469], [4.358, 3.107, 6.45], [4.987, 6.878, 5.438], [2.139, 1.494, 8.547], [6.83, 8.341, 15.05], [1.559, 10.446, 6.477], [1.48, 8.458, 12.064], [0.732, 6.16, 6.209], [6.57, 6.749, 5.928], [5.293, 8.005, 9.063], [3.713, 6.039, 6.1], [9.44, 8.628, 7.764], [3.912, 6.239, 7.704], [5.45, 2.837, 10.492], [4.336, 9.29, 9.284], [9.587, 6.35, 12.623], [8.556, 4.02, 8.526], [9.779, 0.637, 7.713], [7.948, 7.842, 13.976], [9.284, 4.615, 14.624], [2.232, 6.563, 5.708], [0.71, 2.357, 10.622], [5.248, 5.303, 9.661], [9.642, 9.4, 11.914], [8.705, 3.177, 9.884], [0.318, 8.722, 10.999], [7.074, 5.351, 5.278], [8.817, 5.601, 8.849], [9.498, 3.654, 12.233], [9.993, 3.36, 6.04], [0.36, 4.844, 10.197], [2.997, 1.243, 11.111], [3.708, 4.437, 5.752], [7.77, 1.997, 16.144], [3.584, 1.677, 6.361], [1.112, 4.684, 13.191], [7.146, 3.866, 5.946], [2.965, 3.668, 10.055], [3.178, 8.757, 10.26], [10.42, 7.374, 10.17], [3.072, 8.147, 11.768], [5.812, 2.971, 5.716], [2.856, 0.264, 18.673], [0.624, 6.428, 24.465], [7.627, 6.428, 24.458], [4.127, -0.191, 22.987], [5.876, 2.474, 24.088], [7.626, -0.189, 22.989], [5.876, 3.944, 22.695], [9.378, 6.473, 22.502], [9.375, 2.473, 24.094], [7.654, 7.965, 11.383], [4.208, 9.27, 19.06], [1.674, 5.89, 18.638], [9.535, 6.769, 20.389], [5.877, 6.472, 22.502], [9.377, 3.944, 22.704], [2.107, 7.217, 17.155], [2.25, 8.273, 18.887], [4.06, 5.307, 20.768], [5.439, 6.5, 16.834], [7.627, 5.059, 22.985], [7.622, 3.621, 24.515], [7.602, 5.673, 20.715], [0.626, 5.061, 22.99], [7.643, 4.431, 19.05], [4.034, 2.422, 20.416], [0.906, 2.459, 20.148], [9.549, 5.155, 16.519], [2.484, 1.207, 20.324], [7.138, 5.663, 12.503], [2.608, 3.202, 15.585], [2.373, 1.224, 22.505], [2.375, 9.197, 22.704], [9.564, 1.33, 20.356], [0.631, 0.038, 20.804], [9.456, 0.428, 18.595], [0.624, -0.189, 22.991], [5.878, 1.221, 22.505], [5.627, 6.685, 20.436], [2.372, 6.475, 22.507], [0.355, 6.611, 16.199], [4.126, 5.06, 22.986], [6.137, 8.213, 19.332], [4.128, 6.426, 24.46], [6.374, 3.06, 19.606], [9.375, 9.196, 22.699], [4.127, 3.619, 24.513], [3.993, 7.852, 20.584], [5.877, 9.193, 22.698], [5.764, 1.303, 20.356], [9.097, 3.132, 19.534], [5.78, 0.166, 18.749], [0.626, 1.179, 24.466], [0.86, 9.087, 16.982], [0.653, 4.095, 19.049], [2.376, 2.473, 24.091], [4.019, 1.166, 13.852], [7.625, 8.87, 24.515], [0.623, 8.871, 24.516], [0.646, 7.824, 20.796], [4.181, -0.079, 20.891], [2.261, 6.779, 20.406], [2.375, 7.724, 24.092], [4.127, 8.868, 24.514], [0.626, 3.621, 24.518], [0.619, 5.213, 20.842], [7.626, 1.178, 24.464], [9.504, 5.55, 18.681], [4.125, 1.177, 24.46], [2.376, 3.946, 22.702], [9.375, 1.224, 22.508], [5.876, 7.722, 24.088], [9.375, 7.722, 24.088], [7.568, 9.578, 19.082], [2.355, 2.323, 13.82], [7.988, 1.063, 14.419], [0.366, 9.28, 19.137], [5.706, 5.607, 18.658], [6.345, 3.007, 13.882], [4.476, 3.907, 19.285], [-0.09, 3.494, 17.148], [9.717, 0.413, 15.315], [5.057, 1.109, 11.646], [4.833, 3.427, 17.135], [2.4, 4.982, 11.811], [3.778, 9.498, 14.77], [9.546, 1.627, 17.062], [6.426, 3.446, 16.012], [9.032, 8.324, 19.381], [7.628, 4.673, 17.051], [7.193, 0.08, 12.066], [0.436, 8.999, 15.066], [3.525, 3.599, 12.771], [6.831, 9.991, 15.068], [7.11, 7.645, 16.478], [2.389, 7.972, 15.034], [7.679, 0.354, 20.779], [5.316, 7.863, 14.696], [5.506, 4.735, 13.316], [5.783, 5.242, 15.228], [1.821, -0.055, 14.552], [3.933, 9.187, 12.717], [3.429, 5.575, 16.624]]}, "run_times": ["melt and quench of 2 cells with the learned potential PET-MAD, 64 runs (174 atoms): 2,159 to 5,844 s each on 4 vCPUs (AMD EPYC, Intel Xeon).", "r²SCAN relaxation, 128 runs (174 atoms): 508 to 2,954 s each on 16 vCPUs (AMD EPYC, Intel Xeon).", "HSE06 single point, 4 runs (174 atoms): 959 to 1,443 s each on 16 vCPUs (AMD EPYC)."]}